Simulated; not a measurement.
{"formula": "CsRb2K3Cl6", "space_group": "C2/m", "property": "relaxed structure and formation energy", "method": {"name": "r²SCAN+rVV10", "program": "dft"}, "notes": ["A learned potential took the relaxation's first steps, and DFT finished it. No distortion of lower symmetry was looked for, except any that an order of spins or orbitals brings, so the crystal may be unstable against one.", "The hull is built from a list of measured and predicted phases of these elements, in the same method. Most of those were relaxed by a learned potential and then loosely by DFT, which in a few left the potential's cell as it was.", "A label such as K1 counts that element's sites, in the structure's order.", "The formation energy is relative to bcc Cs, bcc Rb, bcc K and Cl₂ molecules.", "Our list of phases has no other structure of this formula, so none was compared.", "The gap of a halide in r²SCAN+rVV10 is typically 25 to 35% too narrow, by our tests."], "structure": {"cell": {"a": 19.944, "b": 4.544, "c": 9.176, "beta": 103.82}, "sites": [["Cs", "2a", 0, 0, 0], ["Rb", "4i", 0.3326, 0, 0.6655], ["K", "2c", 0, 0, 0.5], ["K", "4i", 0.3339, 0, 0.169], ["Cl", "4i", 0.164, 0, 0.5897], ["Cl", "4i", 0.1739, 0, 0.0781], ["Cl", "4i", 0.4973, 0, 0.2701]], "relaxed_in": "r²SCAN+rVV10", "before_relaxation": {"source": "a calculated one from the Alexandria database", "space_group": "C2/m", "cell": {"a": 20.348, "b": 4.661, "c": 9.343, "beta": 103.39}, "sites": [["Cs", "2a", 0, 0, 0], ["Rb", "4i", 0.3322, 0, 0.6655], ["K", "2c", 0, 0, 0.5], ["K", "4i", 0.3333, 0, 0.1705], ["Cl", "4i", 0.1643, 0, 0.5879], ["Cl", "4i", 0.1728, 0, 0.0776], ["Cl", "4i", 0.4975, 0, 0.268]]}}, "values": {"formation_energy_eV_per_atom": -2.277, "energy_above_hull_meV_per_atom": 17, "cohesive_energy_eV_per_atom": 3.37, "band_gap_eV": 5.57, "gap_is_direct": true, "least_direct_gap_eV": 5.57, "density_g_per_cm3": 2.61, "volume_Å3_per_atom": 33.64, "magnetic_order": "none", "dimensions_of_bonding": 3, "is_polar": false, "nearest_neighbours_Å": {"K–Cl": 3.09, "Rb–Cl": 3.27, "Cs–Cl": 3.37}, "neighbours": {"Cs": "6 Cl at 3.37 Å [CsCl₆ octahedron, angles 85 to 95°]", "Rb": "6 Cl (3 at 3.27 and 3 at 3.30 Å) [RbCl₆ octahedron, angles 86 to 95°]", "K1": "6 Cl (4 at 3.09 and 2 at 3.18 Å) [KCl₆ octahedron, angles 85 to 95°]", "K2": "6 Cl (1 at 3.10, 3 at 3.17 and 2 at 3.19 Å) [KCl₆ octahedron, angles 86 to 95°]", "Cl1": "3 K (2 at 3.17 and 1 at 3.18 Å) and 3 Rb at 3.27 Å", "Cl2": "3 K (1 at 3.10 and 2 at 3.19 Å), 2 Rb at 3.30 Å and 1 Cs at 3.37 Å", "Cl3": "3 K (2 at 3.09 and 1 at 3.17 Å), 1 Rb at 3.30 Å and 2 Cs at 3.37 Å"}, "lowest_mixture_of_other_formulas": [{"formula": "KCl", "space_group": "Fm-3m", "share_of_atoms": 0.5, "formation_energy_eV_per_atom": -2.288, "structure_is_from": "the Materials Project"}, {"formula": "RbCl", "space_group": "Pm-3m", "share_of_atoms": 0.333, "formation_energy_eV_per_atom": -2.282, "structure_is_from": "the Materials Project"}, {"formula": "CsCl", "space_group": "Pm-3m", "share_of_atoms": 0.167, "formation_energy_eV_per_atom": -2.341, "structure_is_from": "the Materials Project"}], "energy_above_that_mixture_meV_per_atom": 17}, "notes_on_the_results": {"notes": ["The RbCl in the mixture lies 5 meV per atom below its usual form, which is in space group Fm-3m (COD 9009736).", "No moments survive from a start with parallel spins.", "The band gap is direct, at Γ."], "on_the_method": {"known_error": "On compounds with a large volume per atom in our tests, it missed measured formation enthalpies by 0.06 eV per atom and volumes by 1.7% on average. Its competing phases and elements may have used any of our builds. Put on one zero, their energies agreed within 0.13 meV per atom in nine of ten, but about one magnetic run in fifty ended in another state."}}, "run_times": {"relaxation_and_ground_state": ["The learned potential PET-MAD, first guess at the structure, which DFT may not use (12 atoms): 14 s on 4 vCPUs (AMD EPYC).", "r²SCAN+rVV10 single point (12 atoms, 24 k-points, spin-polarised): 15 s on 4 vCPUs (Intel Xeon).", "r²SCAN+rVV10 single point (12 atoms, 96 k-points): 15 s on 16 vCPUs (Intel Xeon).", "r²SCAN+rVV10 relaxation (12 atoms, 24 k-points, 5 steps): 10 s on 16 vCPUs (Intel Xeon).", "r²SCAN+rVV10 single point with band energies (12 atoms, 24 k-points, bands at 74 k-points): 14 s on 16 vCPUs (Intel Xeon).", "r²SCAN+rVV10 single point with band energies (12 atoms, 24 k-points, bands at 5 k-points): 7 s on 4 vCPUs (AMD EPYC).", "Together these used 13 vCPU-minutes."]}}